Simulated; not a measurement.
{"series": "added HX (0.9 per nm², or 1/9 for each (1×1) cell of the unreconstructed face), on Si(111), with one H on each top Si atom", "what_changes": "the halogen X", "about": "These values are gathered from the members' own records, and the series may have further members that aren't given here. A pair of members is compared in the methods that have both. The methods disagree on it if two put it in opposite orders, each by more than any stated margin, and it's otherwise too close to tell if one is within that margin. Signs are counted likewise. A percentage is null where the mean size is within the margin. Agreement between methods doesn't show that they're right.", "quantities": [{"quantity": "the mean energy of HX(g) → HX(surface, split or whole), in eV", "methods_and_checks": ["r²SCAN+rVV10, on the lowest structures that a search on learned potentials and DFT's relaxations found. A mean or a change counts from the starting surface. RPBE, rev-vdW-DF2 and HSE06 are single points on the r²SCAN+rVV10 structures and lattice, and of those only rev-vdW-DF2 has dispersion. The cell keeps the untreated lattice, so a modified layer can be strained. Energies have no zero-point, thermal or spin–orbit terms, and none is a barrier. Against measurements, r²SCAN+rVV10 overbound atoms on metals by a mean 12% of their bonds (28% for halogens), where RPBE erred by 5%, and its shifts of levels were off by 38%. Both missed our marks. No binding energy was checked on a semiconductor."], "members": [{"member": "F", "note": "Back bonds broken in the cell: 1. Added atoms that lie beneath a neighbour: 0. Atoms other than H, N, O, S and halogens that lie over 1.2 Å from the starting places that they best match: 1 Si (up to 1.4 Å). Still whole: 0 of the 1 HF.", "r²SCAN+rVV10": -0.48, "RPBE": -0.18, "rev-vdW-DF2": -0.44, "HSE06": -0.25}, {"member": "Cl", "note": "Back bonds broken in the cell: 1. Added atoms that lie beneath a neighbour: 0. Atoms other than H, N, O, S and halogens that lie over 1.2 Å from the starting places that they best match: 1 Si (up to 1.5 Å). Still whole: 0 of the 1 HCl.", "r²SCAN+rVV10": -0.31, "RPBE": 0.03, "rev-vdW-DF2": -0.31, "HSE06": -0.06}], "agreement": {"margin": 0.03, "all methods": {"on_each_member's_sign": {"agree": 1, "disagree": 0, "too_close_to_tell": 1}, "on_each_pair's_order": {"agree": 1, "disagree": 0}}, "RPBE against r²SCAN+rVV10": {"on_each_member's_sign": {"agree": 1, "disagree": 0, "too_close_to_tell": 1}, "on_each_pair's_order": {"agree": 1, "disagree": 0}, "mean_difference": 0.32, "mean_absolute_difference_as_percent_of_the_mean_size": 81.0, "mean_absolute_difference_in_changes_between_members_as_percent_of_their_mean_size": 23.5}, "rev-vdW-DF2 against r²SCAN+rVV10": {"on_each_member's_sign": {"agree": 2, "disagree": 0}, "on_each_pair's_order": {"agree": 1, "disagree": 0}, "mean_difference": 0.02, "mean_absolute_difference_as_percent_of_the_mean_size": 5.1, "mean_absolute_difference_in_changes_between_members_as_percent_of_their_mean_size": 23.5}, "HSE06 against r²SCAN+rVV10": {"on_each_member's_sign": {"agree": 2, "disagree": 0}, "on_each_pair's_order": {"agree": 1, "disagree": 0}, "mean_difference": 0.24, "mean_absolute_difference_as_percent_of_the_mean_size": 60.8, "mean_absolute_difference_in_changes_between_members_as_percent_of_their_mean_size": 11.8}}}, {"quantity": "the rise of the vacuum level over the slab's inside, in eV", "methods_and_checks": ["r²SCAN+rVV10, on the lowest structures that a search on learned potentials and DFT's relaxations found. A mean or a change counts from the starting surface. RPBE, rev-vdW-DF2 and HSE06 are single points on the r²SCAN+rVV10 structures and lattice, and of those only rev-vdW-DF2 has dispersion. The cell keeps the untreated lattice, so a modified layer can be strained. Energies have no zero-point, thermal or spin–orbit terms, and none is a barrier. Against measurements, r²SCAN+rVV10 overbound atoms on metals by a mean 12% of their bonds (28% for halogens), where RPBE erred by 5%, and its shifts of levels were off by 38%. Both missed our marks. No binding energy was checked on a semiconductor. A rebuilt layer's shift of levels depends on the structure that its search ended in, which all the methods share. In 76 such layers a second search moved it by a mean 22% (0.24 eV) in r²SCAN+rVV10, and by up to 2 eV, with a change of sign. It moved 78 plain overlayers' shifts by a mean 4%, and seven of those by 0.05 to 0.5 eV."], "members": [{"member": "F", "r²SCAN+rVV10": 0.39, "RPBE": 0.37, "rev-vdW-DF2": 0.38, "HSE06": 0.41}, {"member": "Cl", "r²SCAN+rVV10": 0.32, "RPBE": 0.31, "rev-vdW-DF2": 0.31, "HSE06": 0.34}], "agreement": {"margin": 0.03, "all methods": {"on_each_member's_sign": {"agree": 2, "disagree": 0}, "on_each_pair's_order": {"agree": 1, "disagree": 0}}, "RPBE against r²SCAN+rVV10": {"on_each_member's_sign": {"agree": 2, "disagree": 0}, "on_each_pair's_order": {"agree": 1, "disagree": 0}, "mean_difference": -0.015, "mean_absolute_difference_as_percent_of_the_mean_size": 4.2, "mean_absolute_difference_in_changes_between_members_as_percent_of_their_mean_size": 14.3}, "rev-vdW-DF2 against r²SCAN+rVV10": {"on_each_member's_sign": {"agree": 2, "disagree": 0}, "on_each_pair's_order": {"agree": 1, "disagree": 0}, "mean_difference": -0.01, "mean_absolute_difference_as_percent_of_the_mean_size": 2.8, "mean_absolute_difference_in_changes_between_members_as_percent_of_their_mean_size": 0.0}, "HSE06 against r²SCAN+rVV10": {"on_each_member's_sign": {"agree": 2, "disagree": 0}, "on_each_pair's_order": {"agree": 1, "disagree": 0}, "mean_difference": 0.02, "mean_absolute_difference_as_percent_of_the_mean_size": 5.6, "mean_absolute_difference_in_changes_between_members_as_percent_of_their_mean_size": 0.0}}}, {"quantity": "the energy to take off SiX(g), in eV", "methods_and_checks": ["r²SCAN+rVV10. Each value is one local removal from the lowest structure that a search found, with ligands from within 5 Å. What stays behind was only relaxed, so a value is an upper bound, and can jump by several eV between members with the atom that was within reach and how well its hole heals. All the methods share those structures, so their agreement doesn't make such a jump a trend in etching. None has been checked against a measurement. RPBE, rev-vdW-DF2 and HSE06 are single points on the r²SCAN+rVV10 structures and lattice, and of those only rev-vdW-DF2 has dispersion. The cell keeps the untreated lattice, so a modified layer can be strained. Energies have no zero-point, thermal or spin–orbit terms, and none is a barrier."], "members": [{"member": "F", "note": "Bonds cut: 3 Si–Si, 1 Si–H and 1 Si–F. It had none of its 1 ligand, and took 1 from other atoms.", "r²SCAN+rVV10": 4.33, "RPBE": 3.68, "rev-vdW-DF2": 4.08, "HSE06": 4.07}, {"member": "Cl", "note": "Bonds cut: 3 Si–Si. It had 1 of its 1 ligand already. With the rest in its lowest known form it would be 4.39 eV in r²SCAN+rVV10. Its own record lists a doubt.", "r²SCAN+rVV10": 6.39, "RPBE": 5.18, "rev-vdW-DF2": 5.8, "HSE06": 6.26}], "agreement": {"margin": 0.03, "all methods": {"on_each_member's_sign": {"agree": 2, "disagree": 0}, "on_each_pair's_order": {"agree": 1, "disagree": 0}}, "RPBE against r²SCAN+rVV10": {"on_each_member's_sign": {"agree": 2, "disagree": 0}, "on_each_pair's_order": {"agree": 1, "disagree": 0}, "mean_difference": -0.93, "mean_absolute_difference_as_percent_of_the_mean_size": 17.4, "mean_absolute_difference_in_changes_between_members_as_percent_of_their_mean_size": 27.2}, "rev-vdW-DF2 against r²SCAN+rVV10": {"on_each_member's_sign": {"agree": 2, "disagree": 0}, "on_each_pair's_order": {"agree": 1, "disagree": 0}, "mean_difference": -0.42, "mean_absolute_difference_as_percent_of_the_mean_size": 7.8, "mean_absolute_difference_in_changes_between_members_as_percent_of_their_mean_size": 16.5}, "HSE06 against r²SCAN+rVV10": {"on_each_member's_sign": {"agree": 2, "disagree": 0}, "on_each_pair's_order": {"agree": 1, "disagree": 0}, "mean_difference": -0.195, "mean_absolute_difference_as_percent_of_the_mean_size": 3.6, "mean_absolute_difference_in_changes_between_members_as_percent_of_their_mean_size": 6.3}}}]}